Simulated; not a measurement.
{"pair": "Cu–Ir", "atomic_numbers": [29, 77], "series": ["Short-range repulsion between Cu and another atom", "Short-range repulsion between Ir and another atom"], "about": "The energy of two neutral atoms as they're pushed together, over that of the separate atoms in the same method. It sets how an ion scatters and slows in plasma etching, sputtering and implantation. Each value is that of the lowest electronic state found with the nuclei at rest. A real collision can be too fast to stay in that state, and can eject electrons, and in a solid the neighbours change the last few eV.", "method": "All-electron calculations in PySCF, spin-unrestricted, with scalar relativity (spin-free X2C), Gaussian nuclei, density fitting and no spin–orbit coupling. The basis is Dyall's uncontracted all-electron triple-zeta one, to which we added even-tempered diffuse functions, and d and f functions in its gaps. It has no counterpoise correction. Of the functionals, r²SCAN is the main one, and only ωB97M-V has a term for dispersion.", "search": "At each distance r²SCAN searched the spins and the numbers of filled σ, π, δ and φ orbitals, in the like double-zeta basis, with real orbitals and the symmetry C2v. It moved one electron at a time, tried the neighbouring distances' configurations and orbitals, and tried opposite spins on the two atoms. The other methods ranked up to twelve of its configurations within 2 eV of its lowest, in that basis. Its own lowest few and each of theirs were then run in the triple-zeta basis, where each method gives its lowest. They all start from r²SCAN's orbitals, so they can miss a state that it puts higher or lacks, as where Hartree–Fock would part the two spins further, or slide into another of the same symmetry. No solution's stability was tested, so one may be a saddle point, and too high. For each free atom, up to eight within 2 eV were run in every method. A d-block atom was also run from every high-spin filling of its s and d orbitals, and of their hybrids. Under about 100 eV, Hartree–Fock then made a like search of its own for the pair, and gives the lower of its two results. MP2 and CCSD(T) weren't run on that search's states.", "correlated_methods": "CCSD(T) is unrestricted MP2 in the triple-zeta basis, plus the difference between CCSD(T) and MP2 in the double-zeta one, without its highest empty orbitals. For the pair it's the lowest over the configurations that are lowest in r²SCAN, ωB97M-V or MP2. A run with an amplitude over 0.6 has broken down, and isn't counted, for the pair or for an atom. CCSD(T) also needs the same Hartree–Fock determinant in both bases. So under 100 eV it isn't given where a jump in the difference between their MP2 correlation energies suggests otherwise, as at about 0.2% of points. MP2 and CCSD(T) correlate the outer 20 of the 106 electrons, and are given only at distances where a gap still lies between those and the rest. In MP2 tests of four heavy pairs that freeze shallow shells, that raised the repulsion by up to 4% at 20 to 110 eV, and by up to 16% at a few eV.", "formulas": "ZBL, Kr–C and Molière aren't calculations of this pair. They're the general screened Coulomb formulas that simulators of sputtering and implantation use, with the last two on Firsov's screening length, as in SDTrimSP's manual (Mutzke et al., report IPP 2019-02).", "numerical_checks": "A sample of 89 pairs was searched again, about twice as widely. Atoms with open d shells are the hardest to search, and there is one such atom in 39 of those pairs, and two in 14. Of the sample's 1845 distances, the second search was over 0.05 eV lower at 5 (at worst by 0.08 eV, for Mg–La at 2.2 Å, or 4% of its energy of 2.11 eV), and the first at 4 (at worst by 0.12 eV, for Br–Zr at 2 Å, or 7.1% of its energy of -1.67 eV). At 24 test geometries of 12 pairs, a much finer grid, exact integrals on the same density, and dropping fewer nearly dependent functions each moved r²SCAN's repulsion by at most 0.004 eV, and at most 0.7%.", "lab_check": "This sort of pair hasn't been checked against measurements, which we have only for pairs of noble gases. Pairs of noble gases missed our check against 26 curves of 14 pairs, which were fitted to the scattering of fast beams between 1954 and 1974, and mostly come from one review (Leonas, Sov. Phys. Usp. 15, 266 (1973)). At the middles of those curves, from 0.4 to 78 eV, r²SCAN's closest approach is off by a mean 5.4% (the mark was 5%, the signed mean is +3.7% and the worst 13%), CCSD(T)'s by 5.4% and the ZBL formula's by 9.7%. In its changes between pairs, of a mean 0.61 Å, r²SCAN is off by 21% (the mark was a third), with the right sign in 219 of the 222 over 0.1 Å.", "doubts": ["All the methods lack spin–orbit coupling, which is strong in Ir. In rough tests of six pairs with W, Pt, Pb or Bi (smeared r²SCAN without spin, in the double-zeta basis), it raised the repulsion by 8 to 48% at 2 to 5 eV, and moved it by up to 5% near 35 eV, and by at most 0.6% over 200 eV. So the last few eV are probably too low, and the free atom's spin needn't be the real one's."], "free_atoms_in_r²SCAN": {"Cu": {"spin": 1, "highest_filled_level_eV": -4.91}, "Ir": {"spin": 3, "highest_filled_level_eV": -5.71}}, "energies_eV": [{"distance_Å": 0.35, "r²SCAN": 7829.4, "LDA": 7812.5, "PBE0": 7824.6, "ωB97M-V": 7828.4, "Hartree–Fock": 7829.0, "ZBL": 8660.3, "Kr–C": 7897.7, "Molière": 8926.5}, {"distance_Å": 0.4, "r²SCAN": 5298.6, "LDA": 5285.5, "PBE0": 5295.2, "ωB97M-V": 5298.3, "Hartree–Fock": 5297.7, "ZBL": 5977.9, "Kr–C": 5408.5, "Molière": 6393.0}, {"distance_Å": 0.45, "r²SCAN": 3716.2, "LDA": 3705.5, "PBE0": 3713.8, "ωB97M-V": 3716.4, "Hartree–Fock": 3716.0, "ZBL": 4242.6, "Kr–C": 3803.2, "Molière": 4676.8}, {"distance_Å": 0.5, "r²SCAN": 2671.6, "LDA": 2662.6, "PBE0": 2670.0, "ωB97M-V": 2672.4, "Hartree–Fock": 2672.8, "ZBL": 3079.7, "Kr–C": 2733.7, "Molière": 3475.0}, {"distance_Å": 0.6, "r²SCAN": 1412.8, "LDA": 1406.4, "PBE0": 1412.1, "ωB97M-V": 1414.0, "Hartree–Fock": 1414.6, "ZBL": 1710.2, "Kr–C": 1488.3, "Molière": 1983.1}, {"distance_Å": 0.7, "r²SCAN": 764.6, "LDA": 760.3, "PBE0": 764.4, "ωB97M-V": 765.6, "Hartree–Fock": 765.2, "ZBL": 1001.1, "Kr–C": 854.4, "Molière": 1167.0}, {"distance_Å": 0.8, "r²SCAN": 434.3, "LDA": 430.9, "PBE0": 434.3, "ωB97M-V": 435.2, "Hartree–Fock": 435.3, "ZBL": 609.4, "Kr–C": 509.7, "Molière": 701.7}, {"distance_Å": 0.9, "r²SCAN": 256.8, "LDA": 253.8, "PBE0": 257.1, "ωB97M-V": 257.8, "Hartree–Fock": 259.1, "MP2": 258.4, "CCSD(T)": 258.6, "ZBL": 382.6, "Kr–C": 312.7, "Molière": 428.7}, {"distance_Å": 1.0, "r²SCAN": 155.5, "LDA": 152.6, "PBE0": 155.8, "ωB97M-V": 156.4, "Hartree–Fock": 159.0, "MP2": 156.1, "CCSD(T)": 156.8, "ZBL": 246.5, "Kr–C": 195.9, "Molière": 265.2}, {"distance_Å": 1.1, "r²SCAN": 94.93, "LDA": 92.24, "PBE0": 95.46, "ωB97M-V": 95.93, "Hartree–Fock": 99.29, "MP2": 94.94, "CCSD(T)": 96.02, "ZBL": 162.4, "Kr–C": 124.6, "Molière": 165.8}, {"distance_Å": 1.2, "r²SCAN": 58.06, "LDA": 55.58, "PBE0": 58.69, "ωB97M-V": 59.09, "Hartree–Fock": 62.85, "MP2": 57.8, "CCSD(T)": 58.99, "ZBL": 109.2, "Kr–C": 80.17, "Molière": 104.4}, {"distance_Å": 1.3, "r²SCAN": 35.38, "LDA": 33.11, "PBE0": 36.06, "ωB97M-V": 36.42, "Hartree–Fock": 40.52, "MP2": 35.06, "CCSD(T)": 36.22, "ZBL": 74.78, "Kr–C": 52.08, "Molière": 66.28}, {"distance_Å": 1.4, "r²SCAN": 21.31, "LDA": 19.21, "PBE0": 22.0, "ωB97M-V": 22.33, "Hartree–Fock": 26.62, "MP2": 21.0, "CCSD(T)": 22.08, "ZBL": 52.06, "Kr–C": 34.08, "Molière": 42.31}, {"distance_Å": 1.5, "r²SCAN": 12.5, "LDA": 10.53, "PBE0": 13.19, "ωB97M-V": 13.46, "Hartree–Fock": 17.81, "MP2": 12.23, "CCSD(T)": 13.2, "ZBL": 36.8, "Kr–C": 22.44, "Molière": 27.14}, {"distance_Å": 1.6, "r²SCAN": 6.824, "LDA": 5.097, "PBE0": 7.603, "ωB97M-V": 7.85, "Hartree–Fock": 11.57, "MP2": 6.775, "CCSD(T)": 7.576, "ZBL": 26.37, "Kr–C": 14.85, "Molière": 17.49}, {"distance_Å": 1.8, "r²SCAN": 0.497, "LDA": -0.65, "PBE0": 1.241, "ωB97M-V": 1.507, "Hartree–Fock": 4.616, "MP2": 1.063, "CCSD(T)": 1.373, "ZBL": 14.04, "Kr–C": 6.582, "Molière": 7.348}, {"distance_Å": 2.0, "r²SCAN": -1.864, "LDA": -2.84, "PBE0": -1.271, "ωB97M-V": -1.086, "Hartree–Fock": 1.585, "MP2": -1.377, "CCSD(T)": -1.158, "ZBL": 7.77, "Kr–C": 2.956, "Molière": 3.125}, {"distance_Å": 2.2, "r²SCAN": -2.517, "LDA": -3.355, "PBE0": -2.076, "ωB97M-V": -1.963, "Hartree–Fock": 0.305, "MP2": -2.151, "CCSD(T)": -1.979, "ZBL": 4.432, "Kr–C": 1.341, "Molière": 1.343}], "closest_approach": {"about": "The turning point of a head-on collision with that energy in the centre-of-mass frame, by interpolating each method's energies.", "values": [{"energy_eV": 1, "distance_Å": {"r²SCAN": 1.774, "LDA": 1.72, "PBE0": 1.813, "ωB97M-V": 1.827, "Hartree–Fock": 2.065, "MP2": 1.804, "CCSD(T)": 1.82, "ZBL": 2.768, "Kr–C": 2.275, "Molière": 2.27}, "formulas'_errors_in_%_of_r²SCAN's_distance": {"ZBL": 56.0, "Kr–C": 28.2, "Molière": 28.0}, "of_the_methods_but_Hartree–Fock": {"spread_in_%_of_r²SCAN's_distance": 6.0, "against_ZBL": "all stop the atoms closer together"}}, {"energy_eV": 3, "distance_Å": {"r²SCAN": 1.697, "LDA": 1.654, "PBE0": 1.724, "ωB97M-V": 1.734, "Hartree–Fock": 1.887, "MP2": 1.711, "CCSD(T)": 1.728, "ZBL": 2.344, "Kr–C": 1.996, "Molière": 2.01}, "formulas'_errors_in_%_of_r²SCAN's_distance": {"ZBL": 38.1, "Kr–C": 17.6, "Molière": 18.4}, "of_the_methods_but_Hartree–Fock": {"spread_in_%_of_r²SCAN's_distance": 4.7, "against_ZBL": "all stop the atoms closer together"}}, {"energy_eV": 10, "distance_Å": {"r²SCAN": 1.539, "LDA": 1.508, "PBE0": 1.552, "ωB97M-V": 1.557, "Hartree–Fock": 1.633, "MP2": 1.535, "CCSD(T)": 1.552, "ZBL": 1.913, "Kr–C": 1.697, "Molière": 1.729}, "formulas'_errors_in_%_of_r²SCAN's_distance": {"ZBL": 24.3, "Kr–C": 10.2, "Molière": 12.3}, "of_the_methods_but_Hartree–Fock": {"spread_in_%_of_r²SCAN's_distance": 3.2, "against_ZBL": "all stop the atoms closer together"}}, {"energy_eV": 30, "distance_Å": {"r²SCAN": 1.333, "LDA": 1.319, "PBE0": 1.338, "ωB97M-V": 1.34, "Hartree–Fock": 1.371, "MP2": 1.331, "CCSD(T)": 1.338, "ZBL": 1.561, "Kr–C": 1.43, "Molière": 1.477}, "formulas'_errors_in_%_of_r²SCAN's_distance": {"ZBL": 17.1, "Kr–C": 7.3, "Molière": 10.8}, "of_the_methods_but_Hartree–Fock": {"spread_in_%_of_r²SCAN's_distance": 1.6, "against_ZBL": "all stop the atoms closer together"}}, {"energy_eV": 100, "distance_Å": {"r²SCAN": 1.089, "LDA": 1.084, "PBE0": 1.09, "ωB97M-V": 1.091, "Hartree–Fock": 1.098, "MP2": 1.09, "CCSD(T)": 1.092, "ZBL": 1.223, "Kr–C": 1.15, "Molière": 1.21}, "formulas'_errors_in_%_of_r²SCAN's_distance": {"ZBL": 12.2, "Kr–C": 5.5, "Molière": 11.0}, "of_the_methods_but_Hartree–Fock": {"spread_in_%_of_r²SCAN's_distance": 0.7, "against_ZBL": "all stop the atoms closer together"}}, {"energy_eV": 300, "distance_Å": {"r²SCAN": 0.87, "LDA": 0.868, "PBE0": 0.87, "ωB97M-V": 0.87, "Hartree–Fock": 0.871, "ZBL": 0.955, "Kr–C": 0.909, "Molière": 0.974}, "formulas'_errors_in_%_of_r²SCAN's_distance": {"ZBL": 9.7, "Kr–C": 4.5, "Molière": 12.0}, "of_the_methods_but_Hartree–Fock": {"spread_in_%_of_r²SCAN's_distance": 0.3, "against_ZBL": "all stop the atoms closer together"}}, {"energy_eV": 1000, "distance_Å": {"r²SCAN": 0.655, "LDA": 0.655, "PBE0": 0.655, "ωB97M-V": 0.656, "Hartree–Fock": 0.656, "ZBL": 0.7, "Kr–C": 0.671, "Molière": 0.73}, "formulas'_errors_in_%_of_r²SCAN's_distance": {"ZBL": 6.8, "Kr–C": 2.3, "Molière": 11.4}, "of_the_methods_but_Hartree–Fock": {"spread_in_%_of_r²SCAN's_distance": 0.2, "against_ZBL": "all stop the atoms closer together"}}, {"energy_eV": 3000, "distance_Å": {"r²SCAN": 0.4823, "LDA": 0.4818, "PBE0": 0.4822, "ωB97M-V": 0.4823, "Hartree–Fock": 0.4823, "ZBL": 0.504, "Kr–C": 0.4856, "Molière": 0.526}, "formulas'_errors_in_%_of_r²SCAN's_distance": {"ZBL": 4.6, "Kr–C": 0.7, "Molière": 9.0}, "of_the_methods_but_Hartree–Fock": {"spread_in_%_of_r²SCAN's_distance": 0.1, "against_ZBL": "all stop the atoms closer together"}}]}, "momentum_transfer_cross_section": {"about": "The classical scattering integral of 1 − cos θ over the impact area, at that energy in the centre-of-mass frame, by our own quadrature. A calculated curve counts only where it's positive, so the pair's attraction is left out. The nuclear stopping is the energy that the moving atom loses to one at rest, integrated over the impact area, and so is that area times half its loss in a head-on collision. It's for the elements' mean masses, and leaves out electronic stopping.", "values": [{"energy_eV": 100, "area_Å²": {"r²SCAN": 4.26, "LDA": 4.2, "PBE0": 4.26, "ωB97M-V": 4.27, "Hartree–Fock": 4.34, "MP2": 4.24, "CCSD(T)": 4.27, "ZBL": 5.43, "Kr–C": 4.74, "Molière": 5.18}, "formulas'_errors_in_%_of_r²SCAN's_area": {"ZBL": 27.6, "Kr–C": 11.4, "Molière": 21.6}, "nuclear_stopping": {"Cu on Ir": {"energy_in_the_laboratory_eV": 133, "eV_Å²": {"r²SCAN": 211.0, "ZBL": 270.0}}, "Ir on Cu": {"energy_in_the_laboratory_eV": 402, "eV_Å²": {"r²SCAN": 640.0, "ZBL": 816.0}}}}, {"energy_eV": 300, "area_Å²": {"r²SCAN": 2.78, "LDA": 2.77, "PBE0": 2.78, "ωB97M-V": 2.79, "Hartree–Fock": 2.79, "ZBL": 3.38, "Kr–C": 3.05, "Molière": 3.45}, "formulas'_errors_in_%_of_r²SCAN's_area": {"ZBL": 21.4, "Kr–C": 9.4, "Molière": 24.0}, "nuclear_stopping": {"Cu on Ir": {"energy_in_the_laboratory_eV": 399, "eV_Å²": {"r²SCAN": 415.0, "ZBL": 503.0}}, "Ir on Cu": {"energy_in_the_laboratory_eV": 1207, "eV_Å²": {"r²SCAN": 1250.0, "ZBL": 1520.0}}}}, {"energy_eV": 1000, "area_Å²": {"r²SCAN": 1.61, "LDA": 1.61, "PBE0": 1.61, "ωB97M-V": 1.61, "Hartree–Fock": 1.61, "ZBL": 1.88, "Kr–C": 1.72, "Molière": 2.02}, "formulas'_errors_in_%_of_r²SCAN's_area": {"ZBL": 16.4, "Kr–C": 6.6, "Molière": 25.3}, "nuclear_stopping": {"Cu on Ir": {"energy_in_the_laboratory_eV": 1331, "eV_Å²": {"r²SCAN": 802.0, "ZBL": 933.0}}, "Ir on Cu": {"energy_in_the_laboratory_eV": 4025, "eV_Å²": {"r²SCAN": 2430.0, "ZBL": 2820.0}}}}, {"energy_eV": 3000, "area_Å²": {"r²SCAN": 0.915, "LDA": 0.913, "PBE0": 0.915, "ωB97M-V": 0.915, "Hartree–Fock": 0.914, "ZBL": 1.01, "Kr–C": 0.937, "Molière": 1.11}, "formulas'_errors_in_%_of_r²SCAN's_area": {"ZBL": 10.7, "Kr–C": 2.3, "Molière": 21.3}, "nuclear_stopping": {"Cu on Ir": {"energy_in_the_laboratory_eV": 3992, "eV_Å²": {"r²SCAN": 1360.0, "ZBL": 1510.0}}, "Ir on Cu": {"energy_in_the_laboratory_eV": 12075, "eV_Å²": {"r²SCAN": 4130.0, "ZBL": 4570.0}}}}]}, "electronic_states": {"about": "In r²SCAN. The screening is the energy as a share of the bare nuclei's repulsion. The spin is the excess of electrons with one spin over those with the other, or 2S. Where S² is well over S(S + 1), the determinant mixes several spin states, and its spin needn't be the true ground state's. Other methods' spins are given where their lowest configuration's differs. A dipole is positive if the second atom's end is. The next configuration's energy is over the lowest's, and is given only where one that was run lies within 1 eV. It has to differ in its numbers of σ, π, δ or φ electrons, or of doubly filled orbitals.", "values": [{"distance_Å": 0.35, "screening": 0.0852, "electrons": "38 σ, 44 π, 20 δ, 4 φ", "spin": 0, "S²": 0.0, "highest_filled_level_eV": -5.58, "dipole_D": -0.03, "starts_tried": 4}, {"distance_Å": 0.4, "screening": 0.0659, "electrons": "38 σ, 44 π, 20 δ, 4 φ", "spin": 0, "S²": 0.0, "highest_filled_level_eV": -5.47, "dipole_D": 1.41, "starts_tried": 5}, {"distance_Å": 0.45, "screening": 0.052, "electrons": "38 σ, 44 π, 20 δ, 4 φ", "spin": 0, "S²": 0.0, "highest_filled_level_eV": -5.42, "dipole_D": 2.45, "starts_tried": 6}, {"distance_Å": 0.5, "screening": 0.0415, "electrons": "38 σ, 44 π, 20 δ, 4 φ", "spin": 0, "S²": 0.0, "highest_filled_level_eV": -5.28, "dipole_D": 3.34, "starts_tried": 7}, {"distance_Å": 0.6, "screening": 0.0264, "electrons": "38 σ, 44 π, 20 δ, 4 φ", "spin": 0, "S²": 0.0, "highest_filled_level_eV": -5.7, "dipole_D": 3.23, "next_configuration_eV": 0.79, "starts_tried": 8}, {"distance_Å": 0.7, "screening": 0.0166, "electrons": "38 σ, 44 π, 20 δ, 4 φ", "spin": 0, "S²": 0.0, "highest_filled_level_eV": -5.15, "dipole_D": 3.15, "spin_in_other_methods": {"Hartree–Fock": 2}, "next_configuration_eV": 0.48, "starts_tried": 7}, {"distance_Å": 0.8, "screening": 0.0108, "electrons": "38 σ, 44 π, 20 δ, 4 φ", "spin": 0, "S²": 0.0, "highest_filled_level_eV": -4.98, "dipole_D": 3.17, "spin_in_other_methods": {"Hartree–Fock": 2}, "next_configuration_eV": 0.38, "starts_tried": 7}, {"distance_Å": 0.9, "screening": 0.00719, "electrons": "38 σ, 44 π, 20 δ, 4 φ", "spin": 0, "S²": 0.0, "highest_filled_level_eV": -4.87, "dipole_D": 3.0, "spin_in_other_methods": {"Hartree–Fock": 2}, "next_configuration_eV": 0.34, "starts_tried": 14}, {"distance_Å": 1.0, "screening": 0.00483, "electrons": "38 σ, 44 π, 20 δ, 4 φ", "spin": 0, "S²": 0.0, "highest_filled_level_eV": -4.75, "dipole_D": 2.64, "spin_in_other_methods": {"Hartree–Fock": 2}, "next_configuration_eV": 0.37, "starts_tried": 18}, {"distance_Å": 1.1, "screening": 0.00325, "electrons": "38 σ, 44 π, 20 δ, 4 φ", "spin": 0, "S²": 0.0, "highest_filled_level_eV": -4.64, "dipole_D": 2.16, "next_configuration_eV": 0.45, "starts_tried": 15}, {"distance_Å": 1.2, "screening": 0.00217, "electrons": "38 σ, 44 π, 20 δ, 4 φ", "spin": 0, "S²": 0.0, "highest_filled_level_eV": -4.55, "dipole_D": 1.66, "next_configuration_eV": 0.52, "starts_tried": 15}, {"distance_Å": 1.3, "screening": 0.00143, "electrons": "38 σ, 44 π, 20 δ, 4 φ", "spin": 0, "S²": 0.0, "highest_filled_level_eV": -4.51, "dipole_D": 1.18, "next_configuration_eV": 0.51, "starts_tried": 15}, {"distance_Å": 1.4, "screening": 0.000928, "electrons": "38 σ, 44 π, 20 δ, 4 φ", "spin": 0, "S²": 0.0, "highest_filled_level_eV": -4.53, "dipole_D": 0.76, "next_configuration_eV": 0.39, "starts_tried": 15}, {"distance_Å": 1.5, "screening": 0.000583, "electrons": "38 σ, 44 π, 20 δ, 4 φ", "spin": 0, "S²": 0.0, "highest_filled_level_eV": -4.57, "dipole_D": 0.4, "next_configuration_eV": 0.16, "starts_tried": 18}, {"distance_Å": 1.6, "screening": 0.00034, "electrons": "39 σ, 44 π, 19 δ, 4 φ", "spin": 2, "S²": 2.02, "highest_filled_level_eV": -4.44, "dipole_D": 0.15, "spin_in_other_methods": {"LDA": 0, "ωB97M-V": 0, "MP2": 0, "CCSD(T)": 0}, "next_configuration_eV": 0.03, "starts_tried": 20}, {"distance_Å": 1.8, "screening": 2.78e-05, "electrons": "39 σ, 44 π, 19 δ, 4 φ", "spin": 2, "S²": 2.02, "highest_filled_level_eV": -4.44, "dipole_D": -0.39, "next_configuration_eV": 0.18, "starts_tried": 21}, {"distance_Å": 2.0, "screening": -0.000116, "electrons": "39 σ, 44 π, 19 δ, 4 φ", "spin": 2, "S²": 2.02, "highest_filled_level_eV": -4.48, "dipole_D": -0.77, "next_configuration_eV": 0.13, "starts_tried": 23}, {"distance_Å": 2.2, "screening": -0.000172, "electrons": "39 σ, 44 π, 19 δ, 4 φ", "spin": 2, "S²": 2.02, "highest_filled_level_eV": -4.51, "dipole_D": -1.04, "spin_in_other_methods": {"Hartree–Fock": 4}, "next_configuration_eV": 0.09, "starts_tried": 26}]}, "convergence_with_the_basis": [{"distance_Å": 0.5, "r²SCAN_eV": {"double_zeta": 2713.4, "triple_zeta": 2671.6, "quadruple_zeta": 2667.1}, "triple_over_quadruple_in_%": 0.2}, {"distance_Å": 0.9, "r²SCAN_eV": {"double_zeta": 261.7, "triple_zeta": 256.8, "quadruple_zeta": 255.8}, "triple_over_quadruple_in_%": 0.4}, {"distance_Å": 1.3, "r²SCAN_eV": {"double_zeta": 36.14, "triple_zeta": 35.38, "quadruple_zeta": 35.16}, "triple_over_quadruple_in_%": 0.6}, {"distance_Å": 1.6, "r²SCAN_eV": {"double_zeta": 7.006, "triple_zeta": 6.824, "quadruple_zeta": 6.788}, "triple_over_quadruple_in_%": 0.5}], "against_VASP": {"about": "How close VASP's PAW files can come. These are other runs than those above: r²SCAN without spin and with Fermi smearing of 0.3 eV, for the pair and its atoms, so that both codes treat spin and occupations alike. The values are free energies. VASP had its PBE-made files, a cubic box of 11 Å and the stated cutoff. Its error is against PySCF with all electrons, and includes those of its frozen cores, its overlapping spheres, its cutoff and its box, and that of PySCF's basis. The box's reached 3.5% in tests with Cs, at 3 eV. VASP's error is given as a percentage only where the all-electron repulsion is over 3 eV. A null is a run that didn't converge or finish, as VASP's may not where its spheres overlap far.", "values": [{"distance_Å": 1.0, "all_electrons_eV": 154.6, "VASP_eV": {"Cu and Ir at 400 eV": 76.82, "Cu_pv and Ir at 400 eV": 107.2, "Cu_sv_GW and Ir_sv_GW at 900 eV": 204.6}, "error_in_%": {"Cu and Ir at 400 eV": -50.3, "Cu_pv and Ir at 400 eV": -30.7, "Cu_sv_GW and Ir_sv_GW at 900 eV": 32.3}}, {"distance_Å": 1.1, "all_electrons_eV": 94.12, "VASP_eV": {"Cu and Ir at 400 eV": 47.46, "Cu_pv and Ir at 400 eV": 63.72, "Cu_sv_GW and Ir_sv_GW at 900 eV": 117.1}, "error_in_%": {"Cu and Ir at 400 eV": -49.6, "Cu_pv and Ir at 400 eV": -32.3, "Cu_sv_GW and Ir_sv_GW at 900 eV": 24.4}}, {"distance_Å": 1.2, "all_electrons_eV": 57.26, "VASP_eV": {"Cu and Ir at 400 eV": 29.99, "Cu_pv and Ir at 400 eV": 39.22, "Cu_sv_GW and Ir_sv_GW at 900 eV": 66.44}, "error_in_%": {"Cu and Ir at 400 eV": -47.6, "Cu_pv and Ir at 400 eV": -31.5, "Cu_sv_GW and Ir_sv_GW at 900 eV": 16.0}}, {"distance_Å": 1.3, "all_electrons_eV": 34.58, "VASP_eV": {"Cu and Ir at 400 eV": 19.33, "Cu_pv and Ir at 400 eV": 25.17, "Cu_sv_GW and Ir_sv_GW at 900 eV": 37.74}, "error_in_%": {"Cu and Ir at 400 eV": -44.1, "Cu_pv and Ir at 400 eV": -27.2, "Cu_sv_GW and Ir_sv_GW at 900 eV": 9.1}}, {"distance_Å": 1.4, "all_electrons_eV": 20.47, "VASP_eV": {"Cu and Ir at 400 eV": 12.47, "Cu_pv and Ir at 400 eV": 16.34, "Cu_sv_GW and Ir_sv_GW at 900 eV": 21.43}, "error_in_%": {"Cu and Ir at 400 eV": -39.1, "Cu_pv and Ir at 400 eV": -20.1, "Cu_sv_GW and Ir_sv_GW at 900 eV": 4.7}}, {"distance_Å": 1.5, "all_electrons_eV": 11.55, "VASP_eV": {"Cu and Ir at 400 eV": 7.701, "Cu_pv and Ir at 400 eV": 10.1, "Cu_sv_GW and Ir_sv_GW at 900 eV": 11.83}, "error_in_%": {"Cu and Ir at 400 eV": -33.3, "Cu_pv and Ir at 400 eV": -12.6, "Cu_sv_GW and Ir_sv_GW at 900 eV": 2.4}}, {"distance_Å": 1.6, "all_electrons_eV": 5.835, "VASP_eV": {"Cu and Ir at 400 eV": 4.168, "Cu_pv and Ir at 400 eV": 5.44, "Cu_sv_GW and Ir_sv_GW at 900 eV": 5.915}, "error_in_%": {"Cu and Ir at 400 eV": -28.6, "Cu_pv and Ir at 400 eV": -6.8, "Cu_sv_GW and Ir_sv_GW at 900 eV": 1.4}}, {"distance_Å": 1.8, "all_electrons_eV": -0.181, "VASP_eV": {"Cu and Ir at 400 eV": -0.371, "Cu_pv and Ir at 400 eV": -0.144, "Cu_sv_GW and Ir_sv_GW at 900 eV": -0.185}}, {"distance_Å": 2.0, "all_electrons_eV": -2.438, "VASP_eV": {"Cu and Ir at 400 eV": -2.408, "Cu_pv and Ir at 400 eV": -2.399, "Cu_sv_GW and Ir_sv_GW at 900 eV": -2.45}}, {"distance_Å": 2.2, "all_electrons_eV": -3.024, "VASP_eV": {"Cu and Ir at 400 eV": -2.986, "Cu_pv and Ir at 400 eV": -2.997, "Cu_sv_GW and Ir_sv_GW at 900 eV": -3.03}}, {"distance_Å": 2.4, "all_electrons_eV": -2.908, "VASP_eV": {"Cu and Ir at 400 eV": -2.877, "Cu_pv and Ir at 400 eV": -2.883, "Cu_sv_GW and Ir_sv_GW at 900 eV": -2.907}}]}, "run_times": ["a free atom's levels in PySCF, in r²SCAN and then Hartree–Fock, to choose its frozen core, 2 runs (1 atoms): 3 to 10 s each on 16 vCPUs (AMD EPYC).", "all-electron runs of a free atom in PySCF: a search of its configurations in r²SCAN, and then LDA, PBE0, ωB97M-V, Hartree–Fock, MP2 and CCSD(T), 2 runs (1 atoms): 24 to 340 s each on 16 vCPUs (AMD EPYC).", "all-electron runs of the pair at each distance in PySCF: a search of its configurations in r²SCAN, and then LDA, PBE0, ωB97M-V, Hartree–Fock, MP2 and CCSD(T) (2 atoms): 4,514 s on 32 vCPUs (AMD EPYC).", "a search of the pair's configurations, in all-electron Hartree–Fock in PySCF (2 atoms): 7,336 s on 32 vCPUs (AMD EPYC).", "all-electron runs of a free atom in PySCF, from each high-spin filling of its s and d orbitals: r²SCAN, LDA, PBE0, ωB97M-V, Hartree–Fock, MP2 and CCSD(T), 2 runs (1 atoms): 27 to 779 s each on 16 vCPUs (AMD EPYC).", "all-electron r²SCAN single points without spin in PySCF, of the pair and its atoms (2 atoms): 215 s on 16 vCPUs (AMD EPYC)."]}